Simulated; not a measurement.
{"formula": "Ti5Ga3S", "space_group": "P6_3/mcm", "property": "relaxed structure and formation energy", "method": {"name": "r²SCAN", "program": "dft", "known_error": "On alloys and other crystals with few anions or none in our tests, it missed measured formation enthalpies by 0.05 eV per atom and volumes by 1.5% on average. Its competing phases and elements may have used any of our builds. Put on one zero, their energies agreed within 0.13 meV per atom in nine of ten, but about one magnetic run in fifty ended in another state."}, "notes": ["A learned potential took the relaxation's first steps, and DFT finished it. No distortion of lower symmetry was looked for, except any that an order of spins or orbitals brings, so the crystal may be unstable against one.", "The hull is built from a list of measured and predicted phases of these elements, in the same method. Most of those were relaxed by a learned potential and then loosely by DFT, which in a few left the potential's cell as it was.", "In our tests the cohesive energies of 22 transition metals missed by 0.4 eV per atom on average, and a compound carries its elements' errors in proportion.", "The states at the Fermi level are averaged over about 0.1 eV.", "A label such as Ti1 counts that element's sites, in the structure's order.", "Our list of phases has no other structure of this formula, so none was compared."], "caution": "Some of these results are doubtful; see the notes after them.", "structure": {"cell": {"a": 7.682, "c": 5.558}, "sites": [["Ti", "4d", "1/3", "2/3", 0], ["Ti", "6g", 0.2536, 0, 0.25], ["Ga", "6g", 0.5994, 0, 0.25], ["S", "2b", 0, 0, 0]], "relaxed_in": "r²SCAN", "before_relaxation": {"source": "a guess, made by putting other elements into another crystal's structure, and relaxing or resizing it with learned potentials", "space_group": "P6_3/mcm", "cell": {"a": 7.665, "c": 5.648}, "sites": [["Ti", "4d", "1/3", "2/3", 0], ["Ti", "6g", 0.2523, 0, 0.25], ["Ga", "6g", 0.5978, 0, 0.25], ["S", "2b", 0, 0, 0]]}}, "values": {"formation_energy_eV_per_atom": -0.76, "energy_above_hull_meV_per_atom": 8, "cohesive_energy_eV_per_atom": 4.64, "band_gap_eV": 0.0, "states_at_fermi_level_per_eV_per_atom": 0.57, "unenhanced_sommerfeld_coefficient_mJ_per_K2_per_mol_of_atoms": 1.34, "density_g_per_cm3": 5.62, "volume_Å3_per_atom": 15.78, "magnetic_order": "antiferromagnetic", "kind_of_order_is_decided_in_this_method": true, "net_moment_μB_per_formula_unit": 0.0, "dimensions_of_bonding": 3, "is_polar": false, "nearest_neighbours_Å": {"Ti–S": 2.39, "Ti–Ga": 2.66}, "neighbours": {"Ti1": "6 Ga at 2.73 Å and 8 Ti (2 at 2.78 and 6 at 3.23 Å)", "Ti2": "2 S at 2.39 Å (71° apart), 5 Ga (1 at 2.66, 2 at 2.70 and 2 at 3.00 Å) and 10 Ti (4 at 3.23, 2 at 3.37 and 4 at 3.39 Å)", "Ga": "9 Ti at 2.66 to 3.00 Å and 2 Ga at 3.17 Å", "S": "6 Ti at 2.39 Å [STi₆ octahedron]"}, "lowest_mixture_of_other_formulas": [{"formula": "Ti5Ga3", "space_group": "I4/mcm", "share_of_atoms": 0.444, "formation_energy_eV_per_atom": -0.507, "structure_is_from": "the Materials Project"}, {"formula": "TiGa", "space_group": "P4/mmm", "share_of_atoms": 0.333, "formation_energy_eV_per_atom": -0.527, "structure_is_from": "the Materials Project"}, {"formula": "TiS", "space_group": "P-6m2", "share_of_atoms": 0.222, "formation_energy_eV_per_atom": -1.651, "structure_is_from": "the Materials Project"}], "energy_above_that_mixture_meV_per_atom": 8}, "notes_on_the_results": {"notes": ["The formation energy is relative to ω-Ti (lower in r²SCAN than its usual form), α-Ga and orthorhombic S₈.", "The relaxed crystal is itself among the listed phases, one built by analogy with a form of Ti₅Ga₃O.", "DFT often gives a metal weak moments that the real one lacks, so this one's may not be real."]}, "run_times": {"relaxation_and_ground_state": ["The learned potential PET-MAD, first guess at the structure, which DFT may not use (18 atoms): 14 s on 4 vCPUs (AMD EPYC).", "r²SCAN single point, 5 runs (18 atoms): from 12 s (175 k-points, light settings) to 56 s (175 k-points, spin-polarised, light settings) on 4 vCPUs, summing to 2.6 min.", "r²SCAN single point, 15 runs (spin-polarised): from 10 s (18 atoms, 252 k-points, light settings) to 1.9 min (36 atoms, 216 k-points) on 16 vCPUs (AMD EPYC), summing to 9.9 min.", "r²SCAN relaxation, 2 runs (spin-polarised): 22 s (18 atoms, 175 k-points, 5 steps) and 2.5 min (36 atoms, 216 k-points, 4 steps) on 16 vCPUs (AMD EPYC).", "r²SCAN single point, 2 runs (36 atoms, 126 k-points, spin-polarised, light settings): 64 s to 1.8 min each on 16 vCPUs (AMD EPYC).", "r²SCAN single point with band energies (36 atoms, 216 k-points, bands at 107 k-points, spin-polarised): 2.0 min on 16 vCPUs (AMD EPYC).", "Together these used 4.9 vCPU-hours."]}}